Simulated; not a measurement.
{"formula": "SrNi4GeP2", "space_group": "P4/mmm", "property": "relaxed structure and formation energy", "method": {"name": "r²SCAN", "program": "dft", "known_error": "On compounds other than oxides and halides in our tests, it missed measured formation enthalpies by 0.06 eV per atom and volumes by 1.6% on average. Its competing phases and elements may have used any of our builds. Put on one zero, their energies agreed within 0.13 meV per atom in nine of ten, but about one magnetic run in fifty ended in another state."}, "notes": ["A learned potential took the relaxation's first steps, and DFT finished it. No distortion of lower symmetry was looked for, except any that an order of spins or orbitals brings, so the crystal may be unstable against one.", "The hull is built from a list of measured and predicted phases of these elements, in the same method. Most of those were relaxed by a learned potential and then loosely by DFT, which in a few left the potential's cell as it was.", "In our tests the cohesive energies of 22 transition metals missed by 0.4 eV per atom on average, and a compound carries its elements' errors in proportion.", "The states at the Fermi level are averaged over about 0.1 eV.", "Our list of phases has no other structure of this formula, so none was compared."], "structure": {"cell": {"a": 3.771, "c": 8.749}, "sites": [["Sr", "1a", 0, 0, 0], ["Ni", "4i", 0, 0.5, 0.3349], ["Ge", "1b", 0, 0, 0.5], ["P", "2h", 0.5, 0.5, 0.2047]], "relaxed_in": "r²SCAN", "before_relaxation": {"source": "a calculated one from the Alexandria database", "space_group": "P4/mmm", "cell": {"a": 3.829, "c": 8.661}, "sites": [["Sr", "1a", 0, 0, 0], ["Ni", "4i", 0, 0.5, 0.332], ["Ge", "1b", 0, 0, 0.5], ["P", "2h", 0.5, 0.5, 0.2024]]}}, "values": {"formation_energy_eV_per_atom": -0.612, "energy_above_hull_meV_per_atom": 78, "cohesive_energy_eV_per_atom": 4.49, "band_gap_eV": 0.0, "states_at_fermi_level_per_eV_per_atom": 0.66, "unenhanced_sommerfeld_coefficient_mJ_per_K2_per_mol_of_atoms": 1.54, "density_g_per_cm3": 6.1, "volume_Å3_per_atom": 15.55, "magnetic_order": "none", "dimensions_of_bonding": 3, "is_polar": false, "nearest_neighbours_Å": {"Ni–P": 2.2, "Ni–Ge": 2.37, "Sr–P": 3.21}, "neighbours": {"Sr": "8 P at 3.21 Å [SrP₈ cube]", "Ni": "2 P at 2.20 Å, 2 Ge at 2.37 Å and 4 Ni at 2.67 Å", "Ge": "8 Ni at 2.37 Å [cube]", "P": "4 Ni at 2.20 Å and 4 Sr at 3.21 Å [PNi₄Sr₄ square antiprism]"}, "shortest_distances_of_other_pairs_Å": {"Sr–Ni": 3.48, "Sr–Sr": 3.77, "Ge–Ge": 3.77}, "lowest_mixture_of_other_formulas": [{"formula": "SrNi5P3", "space_group": "Cmcm", "share_of_atoms": 0.562, "formation_energy_eV_per_atom": -0.764, "structure_is_from": "the Materials Project"}, {"formula": "SrNi5GeP2", "space_group": "Cmcm", "share_of_atoms": 0.281, "formation_energy_eV_per_atom": -0.672, "structure_is_from": "our own calculations"}, {"formula": "SrNiGe3", "space_group": "I4mm", "share_of_atoms": 0.156, "formation_energy_eV_per_atom": -0.462, "structure_is_by_analogy": true}], "energy_above_that_mixture_meV_per_atom": 78}, "notes_on_the_results": {"notes": ["Through its 8 P, Sr shares faces with 4 Sr, and edges with 4 Sr. That count leaves out Ni and Ge.", "The formation energy is relative to fcc Sr (ferromagnetic in r²SCAN, unlike the real metal; the moments lower that metal by about 8 meV per Sr atom), ferromagnetic fcc Ni, diamond Ge and black P (measured enthalpies usually start from red P or else from white P, which lies higher).", "No lower state came from starting with parallel or opposed spins."]}, "run_times": {"relaxation_and_ground_state": ["The learned potential PET-OMat, first guess at the structure, which DFT may not use (8 atoms): 10 s on 4 vCPUs (AMD EPYC).", "r²SCAN single point, 10 runs: from 8 s (8 atoms, 72 k-points, spin-polarised) to 23 s (8 atoms, 256 k-points, spin-polarised, light settings) on 4 vCPUs (AMD EPYC), summing to 2.5 min.", "r²SCAN single point (16 atoms, 128 k-points, spin-polarised, light settings): 9 s on 16 vCPUs (AMD EPYC).", "r²SCAN relaxation (8 atoms, 294 k-points, 6 steps): 21 s on 4 vCPUs (AMD EPYC).", "r²SCAN single point with band energies (8 atoms, 384 k-points, bands at 178 k-points): 17 s on 4 vCPUs (AMD EPYC).", "Together these used 15 vCPU-minutes."]}}